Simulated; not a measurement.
{"formula": "Rb", "space_group": "Im-3m", "property": "relaxed structure and ground state", "method": {"name": "PBE", "program": "dft", "in_general": "The crystal is relaxed with density functional theory in a plane-wave PAW code, using PBE, a GGA functional, with spin. DFT starts from a learned potential's guess (PET-MAD or PET-OMat) where that lies near the starting structure, and from the starting structure too where the guess goes far. A few collinear magnetic orders are tried wherever a moment survives, and the relaxation keeps the starting symmetry unless such an order lowers it. All this is at 0 K, for perfectly ordered crystals, without zero-point energy, spin–orbit coupling, a Hubbard U or long-range dispersion forces."}, "structure": {"cell": {"a": 5.669}, "sites": [["Rb", "2a", 0, 0, 0]], "relaxed_in": "PBE", "starting_structure": "a measured one from the Crystallography Open Database", "before_relaxation": {"space_group": "Im-3m", "cell": {"a": 5.609}, "sites": [["Rb", "2a", 0, 0, 0]]}}, "values": {"volume_Å3_per_atom": 91.1, "density_g_per_cm3": 1.56, "formation_energy_eV_per_atom": 0.0, "band_gap_eV": 0.0, "magnetic_order": "none"}, "measured": ["Measured at 77 K: a = 5.609 Å (Kelly and Pearson, Canadian Journal of Physics, 1955; COD 9012877). The relaxed volume is 3.2% larger."], "notes_on_the_results": {"notes": ["Relaxed Rb: space group Im-3m, 1 atom in the primitive cell, 91.10 Å³ per atom, 1.56 g/cm³", "Neighbours: Rb has 8 Rb at 4.91 Å [cube].", "Formation energy: 0.000 eV per atom, from bcc Rb (space group Im-3m).", "Magnetism: no moments survive from a start with parallel spins.", "Band gap (PBE): none, so it is a metal. The density of states at the Fermi level, averaged over about 0.1 eV, is 0.91 per eV per atom."]}, "run_times": {"this_calculation": ["PBE single point (1 atom, 5×5×5 k-mesh, spin-polarised): 3 s on 4 vCPUs (AMD EPYC).", "PBE relaxation, 2 runs (1 atom): 3 s (10×10×10 k-mesh, 5 steps) and 3 s (14×14×14 k-mesh, 4 steps) on 4 vCPUs (AMD EPYC).", "PBE single point with band energies (1 atom, 8×8×8 k-mesh, bands at 95 k-points): 1 s on 4 vCPUs (AMD EPYC).", "Together these used 40 vCPU-seconds."]}}